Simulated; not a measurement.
{"formula": "C24H20Mn3N10O10", "space_group": "P-1", "property": "band gap and magnetic moments under pressure", "method": {"name": "r²SCAN+rVV10, from cells of slightly less and more volume with the shape and atoms relaxed, at 0 K", "program": "dft", "known_error": "In our tests of r²SCAN on nine mostly stiff crystals without moments, the gap's dE/d ln V was on average 1.0 eV from the measured one and its dE/dP 7 meV per GPa, though a soft crystal's error per GPa can be many times that, and those tests say nothing of a magnet's slopes."}, "notes": ["The remaining notes are on the crystal's structure and ground state.", "r²SCAN makes azides too stable beside N₂. So an azide can seem stable though the real one would release energy by giving off N₂.", "Without a U, the gap in r²SCAN+rVV10 of a compound with moments on an open d shell can be several times too narrow.", "r²SCAN+rVV10 can choose the wrong magnetic order, or give one to a crystal that really has none."], "caution": "The crystal's structure or ground state is in some doubt; see the notes after the results.", "values": {"gap_slope_with_pressure_meV_per_GPa": -97.1, "gap_slope_with_log_volume_eV": 1.73, "least_direct_gap_slope_with_log_volume_eV": 2.37, "log_moment_slope_with_log_volume": -0.03, "hydrostatic_bulk_modulus_GPa": 17.9}, "structure": {"cell": {"a": 6.427, "b": 10.026, "c": 11.469, "alpha": 72.08, "beta": 75.03, "gamma": 86.02}, "sites": [["Mn", "1a", 0, 0, 0], ["Mn", "2i", 0.2694, 0.1637, 0.1801], ["C", "2i", 0.0095, 0.4918, 0.6664], ["C", "2i", 0.0179, 0.3827, 0.305], ["C", "2i", 0.0814, 0.6293, 0.2416], ["C", "2i", 0.1455, 0.0212, 0.7032], ["C", "2i", 0.194, 0.6209, 0.123], ["C", "2i", 0.2122, 0.4906, 0.1021], ["C", "2i", 0.2771, 0.084, 0.467], ["C", "2i", 0.2709, 0.1138, 0.5786], ["C", "2i", 0.3037, 0.7465, 0.0222], ["C", "2i", 0.3786, 0.2337, 0.5706], ["C", "2i", 0.4858, 0.2793, 0.346], ["C", "2i", 0.4873, 0.3172, 0.4522], ["O", "2i", 0.0289, 0.9272, 0.7008], ["O", "2i", 0.1643, 0.0463, 0.8017], ["O", "2i", 0.2639, 0.8655, 0.0403], ["O", "2i", 0.3945, 0.952, 0.2088], ["O", "2i", 0.434, 0.7274, 0.9265], ["N", "2i", 0.1286, 0.3732, 0.1915], ["N", "2i", 0.1844, 0.1756, 0.0046], ["N", "2i", 0.2763, 0.2641, 0.9111], ["N", "2i", 0.3665, 0.35, 0.8228], ["N", "2i", 0.3806, 0.165, 0.3528], ["H", "2i", 0.0479, 0.7151, 0.6257], ["H", "2i", 0.0669, 0.7297, 0.2599], ["H", "2i", 0.1005, 0.4891, 0.5734], ["H", "2i", 0.1944, -0.0077, 0.4693], ["H", "2i", 0.3012, 0.4804, 0.0112], ["H", "2i", 0.3648, 0.9129, 0.146], ["H", "2i", 0.3755, 0.2609, 0.6555], ["H", "2i", 0.429, 0.5878, 0.5594], ["H", "2i", 0.4329, 0.6574, 0.7482], ["H", "2i", 0.449, 0.0486, 0.804]], "relaxed_in": "r²SCAN+rVV10", "starting_structure": "a measured one from the Crystallography Open Database"}, "ground_state": {"method": "r²SCAN+rVV10", "program": "dft", "energy_above_hull_meV_per_atom": 233, "band_gap_eV": 1.54, "magnetic_order": "ferrimagnetic", "kind_of_order_is_decided_in_this_method": false}, "notes_on_the_results": {"notes": ["With 2% less and more volume (steps of 0.02 in ln V), and the shape and atoms relaxed, in the same magnetic order, the pressure changes by +0.38 and −0.34 GPa, which is a bulk modulus of 17.9 GPa. Each 1% of volume changes a by 0.56%, b by 0.21% and c by 0.13%, and the angles too.", "The r²SCAN+rVV10 gap changes by −34 meV when squeezed and by +35 meV when stretched, so dE/d ln V is 1.73 eV and dE/dP is −97.1 meV per GPa.", "The least direct gap changes by −48 meV when squeezed and by +47 meV when stretched, so its dE/d ln V is 2.37 eV and its dE/dP is −132.6 meV per GPa.", "The integral of the spin density's size, which is 0.22 μB per atom, changes by +0.06% when squeezed and by −0.06% when stretched, so d ln m/d ln V is −0.03. The net moment doesn't change.", "The remaining notes are on the crystal's structure and ground state.", "Its volume ends 8% smaller than in the measured structure from which it began.", "The magnetic order is undecided, since the lowest states are too close to rank with confidence."]}, "run_times": {"this_property": ["r²SCAN+rVV10 relaxation in a fixed cell, 11 runs (67 atoms, 60 k-points, spin-polarised): from 95 s to 3.8 min (both of those: 5 steps) on 16 vCPUs (AMD EPYC), summing to 32 min.", "r²SCAN+rVV10 single point with band energies, 3 runs (67 atoms, 60 k-points, bands at 52 k-points, spin-polarised): 70 to 84 s each on 16 vCPUs (AMD EPYC), summing to 3.8 min.", "Together these used 9.5 vCPU-hours."]}}